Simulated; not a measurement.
{"formula": "AgMgRuF6", "space_group": "P-31c", "property": "effective masses", "method": {"name": "r²SCAN without spin–orbit coupling or phonons, as the bare bands' conductivity masses, averaged over each edge's carriers at 300 K", "program": "The DFT code and BoltzTraP2 26.3.1"}, "notes": ["A carrier's mass is the harmonic mean over directions.", "The distance to the next band is the least at one k-point, among the states within 0.1 eV of the edge.", "A density-of-states mass is that of one band with both spins which would hold as many carriers.", "Spin–orbit coupling splits a degenerate valence top, and can make the holes' density-of-states mass lighter.", "The moments are held in their order, which a real crystal may have lost at 300 K. Another order, even of nearly the same energy, can halve or double a heavy mass.", "Values are capped at 50 mₑ. A heavier mass is only rough, and the interpolation's noise can make it far too light.", "The remaining notes are on the crystal's structure and ground state.", "r²SCAN can choose the wrong magnetic order, or give one to a crystal that really has none."], "caution": "Some of these results are doubtful; see the notes after them.", "values": {"electron_mass_mₑ": 30, "electron_masses_by_direction_mₑ": {"in the ab plane": 21, "along c": "over 50"}, "electron_density_of_states_mass_mₑ": 10, "effective_density_of_conduction_states_at_300_K_per_cm3": 8.4e+20, "conduction_bottom_at": "Γ", "distance_to_the_next_conduction_band_of_its_spin_eV": 0.0, "distance_to_the_conduction_bottom_of_the_other_spin_eV": 1.38, "hole_mass_mₑ": 9.6, "hole_masses_by_direction_mₑ": {"in the ab plane": 10, "along c": 8.8}, "hole_density_of_states_mass_mₑ": 9.4, "effective_density_of_valence_states_at_300_K_per_cm3": 7.2e+20, "valence_top_at": "Γ", "distance_to_the_next_valence_band_of_its_spin_eV": 0.0, "distance_to_the_valence_top_of_the_other_spin_eV": 0.33}, "structure": {"cell": {"a": 5.303, "c": 10.367}, "sites": [["Ag", "2b", 0, 0, 0], ["Mg", "2c", "1/3", "2/3", 0.25], ["Ru", "2d", "2/3", "1/3", 0.25], ["F", "12i", 0.0013, 0.3579, 0.1488]], "relaxed_in": "r²SCAN", "starting_structure": "a calculated one from the Alexandria database"}, "ground_state": {"method": "r²SCAN", "program": "dft", "energy_above_hull_meV_per_atom": 64, "magnetic_order": "ferromagnetic", "kind_of_order_is_decided_in_this_method": false}, "notes_on_the_results": {"notes": ["Electrons, whose edge lies at Γ: 20.7 mₑ in the ab plane and 240 along c, with a harmonic mean of 29.8. Their density-of-states mass, that of one band with both spins which would hold as many carriers as all their valleys do, is 10.4 mₑ. At the edge's own wavevector, the next band of its spin lies 0.02 eV higher. Among the states within 0.1 eV of the edge, that vertical distance falls to zero. The other spin's edge lies about 1.38 eV higher.", "Two bands of one spin meet at the valence top, to within 5 meV.", "The gap of these bands, 0.78 eV, is well under HSE06's, 2.65, so their edges may be other states than the real ones, or have other shapes.", "The remaining notes are on the crystal's structure and ground state.", "The magnetic order is undecided, since the lowest states are too close to rank with confidence.", "The gap depends on the order: in r²SCAN and on the same k-points, another state, with opposed spins and no net moment, has a gap that is 0.07 eV wider.", "Without a U, the gap in r²SCAN of a compound with moments on an open d shell can be several times too narrow.", "The ground state leaves out spin–orbit coupling, which is strong on Ru, and can change or remove the moments, and with them the order and any gap."], "on_the_method": {"known_error": "We have no test on magnets or on bands as narrow as its electrons' and holes', whose masses depend strongly on the functional, and whose real carriers often hop as small polarons."}}, "run_times": {"this_property": ["r²SCAN single point with band energies, 5 runs (18 atoms, 196 k-points, spin-polarised): from 13 s (bands at 48 k-points) to 58 s (bands at 320 k-points) on 16 vCPUs (AMD EPYC), summing to 2.8 min.", "BoltzTraP2, band interpolation and Boltzmann transport (18 atoms, 10 bands, 186 irreducible k-points): 11 s on 4 vCPUs (Intel Xeon).", "Together these used 45 vCPU-minutes."]}}